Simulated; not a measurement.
{"property": "capture of carriers at a defect's level", "host": "β-Ga₂O₃", "formula": "Ga2O3", "space_group": "C2/m", "defect": "Fe on a site of Ga next to Zn on a site of Ga", "symbol": "Fe_Ga–Zn_Ga", "level": "(+2/+1)", "lies_on": "site 1 of Ga's 2 kinds (4 O at a mean 1.84 Å in the crystal) and site 2 of Ga's 2 kinds (6 O at a mean 2.00 Å in the crystal)", "series": ["Capture at the levels of Fe_Ga–Zn_Ga in β-Ga₂O₃", "Capture at the (+2/+1) level of Fe_Ga in β-Ga₂O₃, alone and with a neighbouring defect", "Capture at the (+2/+1) level of Zn_Ga in β-Ga₂O₃, alone and with a neighbouring defect"], "method": "Every value is calculated by DFT, and not measured, in our plane-wave PAW DFT code. Each is under its method's name: the screened hybrid HSE06; DD-r²SCAN, which is r²SCAN with a share of 1/ε∞ = 0.265 of unscreened exact exchange; the middle-range hybrid HISS; or plain r²SCAN, whose gap is too narrow. The cell has 170 sites, on r²SCAN's lattice, with one mean-value k-point and smooth cutoffs centred on 510 eV (HSE06 and HISS) and 540 eV (DD-r²SCAN and r²SCAN). Each charge's start came from a search of many sites, shapes and spins in r²SCAN and HSE06, on an earlier build. HSE06 relaxed those starts. To find two states that a downhill path joins, one charge's structure is then given the other charge and relaxed. Each method relaxed both states at those spins, and followed each along the line through the minima, with closed shells kept unpolarised. Lower electronic states were searched for at both minima's structures, and not at the other points. The points take a looser SCF tolerance than the default, which moved a test's energy by under 0.2 meV. Where the carrier leaves its orbital on the defect, the difference of the two curves is extended as a straight line. Levels have Kumagai and Oba's correction (Phys. Rev. B 89, 195205), and count from that method's own band edges. The ions beyond the cell are added, as a second vibration that a point charge displaces, to the relaxation energies, Huang–Rhys factors, light, barriers and cross-sections. Cross-sections follow Alkauskas, Yan and Van de Walle (Phys. Rev. B 90, 075202), on each method's anharmonic curves. All take HSE06's electron–phonon coupling with the bands within 26 meV of the edge, uncorrected for the cell's charge, and a point charge's Sommerfeld factor at HSE06's harmonic mean mass. That analysis is by our own code. There is no spin–orbit coupling, dispersion term, vibrational entropy or narrowing of the gap by vibrations.", "lab_check": {"result": "This kind missed most of the marks that were set before it was compared with measurements. Only its levels passed. The figures are HSE06's, mostly for Si, Ge and GaN, and no gate oxide or silicon nitride was checked.", "levels": "Passed in HSE06 and DD-r²SCAN, and missed in the other two. 55 of 57 were found, and missed by 0.13 eV on average (10% of the gap), and by up to 0.67. DD-r²SCAN's missed by 0.13, HISS's by 0.18 and r²SCAN's by 0.28. Differences within a host missed by 0.14 eV, which is 90% of their mean size, though those over 0.2 eV had the right sign in 93% of pairs. The only three in oxides (Ga₂O₃ and ZnO) were all about 0.4 eV too shallow (34 to 71% of their depth). HSE06's gaps of GaN and AlN are 8% too narrow, and the other hybrids' 5 to 16% too wide. Oxides' gaps may be further off.", "relaxation_energies": "Missed. 20 were too large by 0.17 eV on average (53% of the measured mean), as an offset and not a factor, and the other hybrids' were larger still. In GaN about 0.07 eV of that comes from how the measured ones are defined. Changes within a host were good to 28%, and those over 0.1 eV had the right sign in 96% of pairs. Ten phonon energies were 37% too low, largely as they leave out the ions beyond the cell.", "light": "Missed. All 16 energies were too low, by 0.45 eV on average (17%; DD-r²SCAN's missed by 12% and HISS's by 11%) and by up to 1.3 in ZnO, though changes over 0.2 eV within a host all had the right sign. Ten widths in GaN were within 11% on average, but their order was unreliable.", "cross_sections": "Missed badly. 30 of 44 got a value. The 16 that release under three times their relaxation energy were off by a median factor of 10, and by up to 10⁵. The other 14 were off by a median factor of about 6,000, and by up to 10¹⁰ or more, nearly all too low, as were all 7 at attractive centres.", "barriers": "Missed. The cross-sections' own had a value for only 11, which missed by 0.02 eV on average, or as much as their size. Of the 16 classical barriers on the curves, 8 were under 0.1 eV, and the rest were 0.12 to 2.3 eV. So a high barrier or a small cross-section here doesn't show that the real capture is slow."}, "known_error": "A random sample, of 69 levels of 25 defects, was repeated in HSE06 in a cell about twice as large, at one k-point. In gaps over 2 eV the levels moved by 0.3% of the gap on average, the relaxation energies by 1.5% of their mean and the barriers by 5% of theirs. In narrower gaps those were 1.3%, 7% and 27%, the last mostly in a few cases. Cross-sections typically moved under twofold, but at worst by over 10⁵ (in Ge). By the later, fuller set of those repeats, about one in nine distances between the minima, and one in seven Huang–Rhys factors, moved by 10% or more. Searching 26 crossings in all coordinates changed their barriers by about 20% of their mean, and lowered 5 by over 0.1 eV. In a small cell, VASP's HSE06 repeated 172 sums of the two relaxation energies to 0.3% of their mean in the wider gaps, and to 0.5% in the narrower. In one more it ended in another electronic state, and was 55% higher. A barrier that rests on an extended curve is rough. Searching 61 defects again, with three times the random moves, found a lower state at 7 of their 183 stable charges (4%).", "definitions": "Q is the mass-weighted distance along the straight line from the higher charge's minimum (x = 0) to the lower's (x = 1). A charge's relaxation energy is its energy at the other's structure above its own minimum. Its phonon energy is from the cell's curvature along Q about that minimum, and its Huang–Rhys factor counts the phonons in its relaxation. A barrier on the curves is the least classical energy at which the two states meet, with the carrier at its band's edge. Tunnelling or a crossing off the line can make a real activation energy far lower, and a repulsive centre's field adds to it. Marcus's is (released − λ)²/4λ, for the mean relaxation energy λ, where the two are within twofold. A capture is inverted if it releases more than the final charge's relaxation energy. Light's energies are vertical ones, between the level and that band's edge. They're given where they lie in the gap and both charges keep the carrier on the defect, and don't show that it glows. A width is at half height, for a Gaussian. It takes one vibration along the line for all those in the cell, and so is narrower than they would give wherever soft and stiff ones both take part. A cross-section is for direct capture by many phonons alone, into one final structure, and is the coefficient over √(3kT/m), with the density-of-states mass. It leaves out capture through excited or hydrogen-like states, other vibrations, Auger capture and light, so a real one can be far larger. The carrier is taken to be in its band, though many oxides trap holes by themselves. A host's atom between the sites, with an empty site beside it, has sometimes just swung aside by about 1 Å, with its bonds whole. A small v is a vacancy.", "notes_with_values_in_HSE06_unless_they_name_another_method": ["In this host HSE06 traps a hole with no defect, about 0.24 eV from its band's edge. So a defect binds one only by as much as its level is deeper than that.", "Some of these results are doubtful; see the notes after them."], "band_gap_eV": {"HSE06": 4.21, "DD-r²SCAN": 5.54, "HISS": 5.39, "r²SCAN": 3.02}, "level_above_valence_band_eV": {"HSE06": 0.37, "DD-r²SCAN": 1.09, "HISS": 0.9, "r²SCAN": -0.27}, "distance_between_the_minima_u½Å": {"HSE06": 2.5, "DD-r²SCAN": 2.81, "HISS": 2.91, "r²SCAN": 1.87}, "longest_move_of_an_atom_Å": {"HSE06": 0.24, "DD-r²SCAN": 0.19, "HISS": 0.19, "r²SCAN": 0.18}, "part_of_each_relaxation_energy_from_ions_beyond_the_cell_eV": 0.3, "states": [{"charge": 2, "net_spin_μB": 6, "structure_in_HSE06": "One Fe lies on a 6-fold site of Ga, with 6 O at 1.77 to 2.16 Å. One Zn lies on a 4-fold site of Ga, with 4 O at 1.89 to 2.00 Å. Those two atoms are 3.30 Å apart.", "relaxation_is_a_rough_one_from_an_extended_curve_in": "HSE06 and r²SCAN", "relaxation_energy_eV": {"HSE06": 1.01, "DD-r²SCAN": 1.19, "HISS": 1.28, "r²SCAN": 0.54}, "phonon_energy_meV": {"HSE06": 33, "DD-r²SCAN": 31, "HISS": 31, "r²SCAN": 24}, "Huang_Rhys_factor": {"HSE06": 25.0, "DD-r²SCAN": 33.0, "HISS": 36.0, "r²SCAN": 14.0}}, {"charge": 1, "net_spin_μB": 5, "structure_in_HSE06": "One Fe lies on a 6-fold site of Ga, with 6 O at 1.75 to 2.14 Å. One Zn lies on a 4-fold site of Ga, with 4 O at 1.89 to 1.99 Å. Those two atoms are 3.36 Å apart.", "relaxation_is_a_rough_one_from_an_extended_curve_in": "DD-r²SCAN", "relaxation_energy_eV": {"HSE06": 1.31, "DD-r²SCAN": 1.38, "HISS": 1.48, "r²SCAN": 0.69}, "phonon_energy_meV": {"HSE06": 37, "DD-r²SCAN": 36, "HISS": 37, "r²SCAN": 37}, "Huang_Rhys_factor": {"HSE06": 31.0, "DD-r²SCAN": 33.0, "HISS": 36.0, "r²SCAN": 14.0}}], "electron_capture": {"reaction": "Fe_Ga–Zn_Ga(+2) + e⁻ → Fe_Ga–Zn_Ga(+1)", "centre": "attractive", "energy_released_eV": {"HSE06": 3.84, "DD-r²SCAN": 4.45, "HISS": 4.49, "r²SCAN": 3.29}, "barrier_rests_on_an_extended_curve_in": "HSE06, DD-r²SCAN, HISS and r²SCAN", "barrier_on_the_curves_eV": {"HSE06": "0.8 to 1.6, by whether the extension is straight or follows the carrier's eigenvalue, whose 0.8 is usually the nearer", "DD-r²SCAN": "1.2 to 1.6, by whether the extension is straight or follows the carrier's eigenvalue, whose 1.2 is usually the nearer", "r²SCAN": "over 2.5"}, "Marcus's_barrier_eV": {"HSE06": 1.55, "DD-r²SCAN": 1.94, "HISS": 1.75, "r²SCAN": "over 2.5"}, "emitted_light_eV": {"HSE06": 2.53, "HISS": 3.01, "r²SCAN": 2.6}, "its_width_at_0_K_eV": {"HSE06": 0.53, "HISS": 0.58, "r²SCAN": 0.44}, "doubts_on_the_cross_section": "The coupling along the line is very weak, as it is where symmetry forbids it, so other vibrations, or a band just past the edge, may carry the capture. An attractive centre often captures much faster through its hydrogen-like states.", "direct_multiphonon_cross_section_at_300_K_cm²": {"HISS": "under 1e-24", "r²SCAN": "under 1e-24"}, "in_HSE06": {"coupling_eV_per_u½Å": 0.0038, "coupling_taken_at": "Fe_Ga–Zn_Ga(+2)", "Sommerfeld_factor_at_300_K": 15.0}}, "hole_capture": {"reaction": "Fe_Ga–Zn_Ga(+1) + h⁺ → Fe_Ga–Zn_Ga(+2)", "centre": "repulsive", "energy_released_eV": {"HSE06": 0.37, "DD-r²SCAN": 1.09, "HISS": 0.9, "r²SCAN": -0.27}, "barrier_rests_on_an_extended_curve_in": "r²SCAN", "barrier_on_the_curves_eV": {"DD-r²SCAN": 0.0, "HISS": 0.04}, "Marcus's_barrier_eV": {"HSE06": 0.13, "DD-r²SCAN": 0.01, "HISS": 0.04, "r²SCAN": 0.32}, "absorbed_light_that_frees_the_carrier_eV": {"HSE06": 1.68, "HISS": 2.38, "r²SCAN": 0.42}, "doubts_on_the_cross_section": "A point charge overstates the repulsion of so heavy or weakly screened a carrier.", "direct_multiphonon_cross_section_at_300_K_cm²": {"HSE06": 1.8e-21, "DD-r²SCAN": 1.8e-19, "HISS": 5.6e-20, "r²SCAN": "under 1e-24"}, "its_range_among_the_hybrids_in_decades": 2.0, "in_HSE06": {"coupling_eV_per_u½Å": 0.02, "coupling_taken_at": "Fe_Ga–Zn_Ga(+2)", "Sommerfeld_factor_at_300_K": 1.4e-05, "coefficient_at_300_K_cm³_per_s": 1.1e-14, "cross_section_cm²": {"150 K": 1.2e-23, "450 K": 2.2e-20}, "its_activation_energy_near_300_K_eV": 0.17}}, "agreement_between_methods": {"the_level_lies": {"in the gap's lower half": "HSE06, DD-r²SCAN and HISS", "outside the gap": "r²SCAN"}, "the_lower_barrier_on_the_curves_is": {"the hole's": "HISS and r²SCAN"}, "the_electron's_capture_is": {"inverted": "HSE06, DD-r²SCAN, HISS and r²SCAN"}, "the_hole's_capture_is": {"not inverted": "HSE06, DD-r²SCAN, HISS and r²SCAN"}, "range_of_λ_among_the_hybrids_as_percent_of_its_mean": 17}, "atoms_in_HSE06": {"orbital_that_takes_the_carrier": "By Löwdin's projections at x = 0.5 and one k-point, which can make like atoms differ, it has 61% on O8 (mostly p) and 18% on O10 (mostly p), and 4% on the half of the atoms that is furthest from the defect.", "bonds_and_near_distances_that_change_most_Å_from_+2_to_+1": ["O8–O10 2.41 → 2.83", "Ga3–O8 2.052 → 1.890", "O8–Zn1 1.997 → 1.891", "O8–Ga1 1.913 → 1.810", "Ga3–O12 1.949 → 2.020", "Ga2–O10 2.015 → 1.947", "O1–Zn1 1.916 → 1.970"], "columns": "atom | place at x = 0, in Å from the defect's middle | move to x = 1, in Å | moments at x = 0 and 1, in μB | Bader charges likewise", "nearest_atoms": ["Fe1 | -0.02 -0.74 1.48 | 0.00 0.01 0.00 | 3.52 3.51 | 2.04 2.03", "Zn1 | 0.02 0.74 -1.48 | -0.10 0.07 -0.04 | 0.03 0.02 | 1.38 1.37", "O1 | 0.27 0.66 0.42 | 0.00 -0.02 0.00 | 0.08 0.08 | -1.10 -1.08", "O2 | 1.30 0.78 -2.86 | -0.02 -0.01 0.00 | 0.00 0.00 | -1.32 -1.33", "O3 | -1.87 -0.74 1.10 | -0.01 0.00 0.00 | 0.07 0.07 | -1.25 -1.26", "O4 | 1.81 -0.73 2.08 | 0.02 0.00 0.01 | 0.01 0.02 | -1.24 -1.26", "O5 | -0.21 -2.15 2.80 | 0.01 -0.01 0.00 | 0.00 0.00 | -1.25 -1.26", "O6 | 0.29 -2.26 0.25 | 0.01 0.00 0.01 | 0.16 0.15 | -1.28 -1.28", "O7 | -1.11 -0.80 -1.99 | -0.01 -0.01 0.01 | 0.63 0.65 | -0.91 -0.90", "O8 | -1.10 2.34 -1.91 | -0.07 0.00 0.16 | 0.69 0.00 | -0.86 -1.32", "O9 | -0.19 0.84 2.93 | 0.00 -0.01 -0.01 | 0.08 0.08 | -1.33 -1.32", "Ga1 | -0.07 3.89 -1.47 | -0.08 -0.08 0.00 | 0.01 0.00 | 1.98 1.98", "O10 | -0.60 2.31 -4.27 | 0.06 -0.01 -0.23 | 0.21 0.00 | -1.21 -1.33", "Ga2 | 1.41 2.28 -4.18 | -0.04 0.00 -0.01 | 0.00 0.00 | 2.05 2.05", "Ga3 | -3.14 2.31 -2.13 | 0.11 0.01 0.05 | 0.01 0.00 | 2.05 2.05", "O11 | -3.33 3.80 -0.95 | -0.08 0.03 0.01 | 0.01 0.00 | -1.33 -1.34", "O12 | -4.98 2.30 -2.78 | 0.05 0.00 0.00 | 0.00 0.00 | -1.35 -1.34"]}, "curves_in_HSE06": {"columns": "x | Q in u½Å | the cell's energy in eV above its own minimum, of Fe_Ga–Zn_Ga(+2) | of Fe_Ga–Zn_Ga(+1). Brackets mark a point that the curve leaves out, as one charge's electrons are changing their state there or before it, and a dash one that wasn't obtained.", "points": ["-1.58 | -3.94 | (2.349) | (3.873)", "-1.20 | -3.00 | 1.430 | (2.710)", "-0.82 | -2.05 | 0.622 | (1.864)", "-0.42 | -1.05 | 0.156 | (1.360)", "0.00 | 0.00 | 0.000 | 1.014", "0.25 | 0.62 | 0.050 | 0.581", "0.50 | 1.25 | 0.192 | 0.259", "0.75 | 1.87 | 0.406 | 0.065", "1.00 | 2.50 | (0.645) | 0.000", "1.37 | 3.42 | (0.868) | 0.141", "1.76 | 4.39 | – | 0.603", "2.15 | 5.37 | – | 1.405", "2.56 | 6.39 | – | 2.606"]}, "host_crystal": {"primitive_cell_Å": ["0.0000 3.0398 0.0000", "-1.3888 0.0000 5.6410", "6.1283 -1.5199 0.0022"], "supercell_matrix": [[-2, -2, -1], [-4, 1, 0], [1, -1, -2]], "nearest_image_Å": 12.6, "means_over_directions_in_r²SCAN": {"optical_permittivity": 3.78, "static_permittivity": 11.0, "mean_longitudinal_optical_phonon_meV": 80}, "masses_of_one_band_and_valley_in_HSE06": {"electron": {"density_of_states": 0.27, "harmonic_mean": 0.27}, "hole": {"density_of_states": 3.7, "harmonic_mean": 3.6}}}, "notes_on_the_results": {"notes_with_values_in_HSE06_unless_they_name_another_method": ["In the search for starts Fe_Ga–Zn_Ga(+2) had another spin within 0.1 eV, so its spin is undecided.", "In r²SCAN the search's lowest Fe_Ga–Zn_Ga(+2) had a net spin of 4 μB, but that method's values here are at HSE06's spin.", "This Fe_Ga–Zn_Ga(+1) lies 0.03 eV above the lowest that was found at that charge, which has a net spin of 3 μB against this one's 5. The level between the two charges' lowest states is at 0.34 eV from the valence band's edge.", "At the other charge's structure Fe_Ga–Zn_Ga(+1) has a lower electronic state than the one whose values are given: by 0.25 eV in HISS (net spin 5 μB).", "One carrier changes the net spin by only 1 μB, so no single capture joins the two charges' lowest states.", "In HSE06, DD-r²SCAN and HISS Fe_Ga–Zn_Ga(+1) changes its electronic state on the way to the conduction band, probably as its remaining hole hops to the carrier's atom. Its curve is extended from before that change.", "In DD-r²SCAN the curves leave out one or more points at or between the minima, from where the energy or slope breaks from their trend, so barriers beyond that are less sure.", "In r²SCAN the level lies outside the gap, so one of the two charges would give up its carrier to a band."]}, "run_times": ["HSE06 relaxation and search for lower electronic states in our DFT code, 3 runs (170 atoms): 26 to 51 s each on one H100.", "HSE06 in our DFT code: both charges' relaxations, the points of both curves, and the searches for lower electronic states (170 atoms): 444 s on one H100.", "HSE06 relaxation of the perfect supercell, and band edges in the primitive cell, in our DFT code (170 atoms): 19 s on one H200.", "HSE06 electron–phonon couplings with the band edges in our DFT code (170 atoms): 205 s on one H100.", "DD-r²SCAN in our DFT code: both charges' relaxations, the points of both curves, and the searches for lower electronic states (170 atoms): 425 s on one H100.", "DD-r²SCAN relaxation of the perfect supercell, and band edges in the primitive cell, in our DFT code (170 atoms): 17 s on one H200.", "HISS in our DFT code: both charges' relaxations, the points of both curves, and the searches for lower electronic states (170 atoms): 432 s on one H100.", "HISS relaxation of the perfect supercell, and band edges in the primitive cell, in our DFT code (170 atoms): 51 s on one H200.", "r²SCAN in our DFT code: both charges' relaxations, the points of both curves, and the searches for lower electronic states (170 atoms): 3,165 s on 32 vCPUs (Intel Xeon Platinum 8259CL).", "r²SCAN relaxation of the perfect supercell, and band edges in the primitive cell, in our DFT code (170 atoms): 20 s on 32 vCPUs (AMD EPYC)."]}